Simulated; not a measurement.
{"formula": "Ba3Sr4Sn4", "space_group": "Immm", "property": "electric field gradients and quadrupole couplings", "method": {"name": "r²SCAN", "program": "dft", "known_error": "In our tests on 74 crystals, 83 quadrupole couplings of various elements lay typically 10% from the measured ones, and within 25% four times in five, though small ones can be far off."}, "notes": ["The gradients are for atoms at rest. Vzz is the tensor's principal value of largest size. A coupling is the size of eQVzz/h, for the isotope's tabulated quadrupole moment Q (Stone, IAEA, INDC(NDS)-0833, 2021). A site's number counts its element's sites in the structure's order.", "Spin–orbit coupling is left out, which can move the gradients at and beside Sn. In our tests it moved some heavy elements' by next to nothing, and Bi's in Bi₂Se₃ by over half."], "caution": "Some of these results are doubtful; see the notes after them.", "structure": {"cell": {"a": 5.522, "b": 8.72, "c": 18.664}, "sites": [["Ba", "2a", 0, 0, 0], ["Ba", "4j", 0.5, 0, 0.3961], ["Sr", "8l", 0, 0.2856, 0.3262], ["Sn", "4h", 0, 0.1749, 0.5], ["Sn", "4i", 0, 0, 0.2065]], "relaxed_in": "r²SCAN", "starting_structure": "a calculated one from the Alexandria database"}, "values": {"sites": {"Ba1": {"Vzz_1e21_V_per_m2": 6.42, "asymmetry": 0.18, "Vzz_axis": "along a", "isotope": "137Ba", "quadrupole_coupling_size_MHz": 36.6, "highest_NQR_line_MHz": 18.4}, "Ba2": {"Vzz_1e21_V_per_m2": -5.51, "asymmetry": 0.16, "Vzz_axis": "along a", "isotope": "137Ba", "quadrupole_coupling_size_MHz": 31.4, "highest_NQR_line_MHz": 15.8}, "Sr": {"Vzz_1e21_V_per_m2": 2.98, "asymmetry": 0.94, "isotope": "87Sr", "quadrupole_coupling_size_MHz": 21.9, "highest_NQR_line_MHz": 3.38}, "Sn1": {"Vzz_1e21_V_per_m2": 25.1, "asymmetry": 0.36}, "Sn2": {"Vzz_1e21_V_per_m2": 6.0, "asymmetry": 0.54}}}, "ground_state": {"method": "r²SCAN", "program": "dft", "energy_above_hull_meV_per_atom": 47, "magnetic_order": "none"}, "notes_on_the_results": {"notes": ["Where the asymmetry is near 1, Vzz's sign and axis say little.", "The remaining notes are on the crystal's structure and ground state.", "In r²SCAN, a gap as narrow as this crystal's is often half the real one, or less."]}, "run_times": {"this_property": ["r²SCAN single point with electric field gradients (11 atoms, 96 k-points): 21 s on 4 vCPUs (AMD EPYC)."]}}